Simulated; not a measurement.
{"formula": "FeCuAl2", "space_group": "P4/mmm", "property": "optical response and colour of a metal", "method": {"name": "r²SCAN", "program": "dft", "known_error": "In our tests on 21 metals, its reflectance near 633 nm missed the measured one by 4 percentage points in the median, but by 19 to 28 in copper, TiN and AuAl₂, and in an earlier test by 38 in VN."}, "notes": ["The spectrum is that of independent particles, without local fields or spin–orbit coupling. The free electrons' damping isn't calculated, but taken as 0.1 eV. The transitions between bands are smeared by 0.1 eV, and their lifetimes, which would smooth peaks and dips, are left out.", "A reflectance is a flat surface's at normal incidence, and the colour is that of its mirror reflection in daylight. They and ε are means over polarisations. The film is free-standing and has that mean ε, and the sunlight is AM1.5G. The sphere is far smaller than the wavelength, and a value for a range is a mean over photon energy. The dip is the lowest clear local minimum from 390 to 750 nm, and its place is only rough.", "r²SCAN puts the filled d bands of Cu too high, so any transitions from them begin too low, in a true metal by some tenths of an eV. These are the figures of the magnetic order that is given, and can change much with that order. The plasma energy and colour can be far off if the moments are false.", "The lowest plasmon is taken as the first energy at which ε₁ rises through zero with an ε₂ under 2, or under 5 if that zero is sharp. The strongest peak of energy loss can lie far higher. Over 8 eV ε₁ often grazes zero, so the plasmon can be many eV wide, and another zero could have counted. Its energy hasn't been tested against measurement.", "The remaining notes are on the crystal's structure and ground state.", "r²SCAN can give a metal moments that are too large, or that the real one lacks, and can choose the wrong order."], "structure": {"cell": {"a": 2.937, "c": 5.739}, "sites": [["Fe", "1a", 0, 0, 0], ["Cu", "1b", 0, 0, 0.5], ["Al", "2h", 0.5, 0.5, 0.2339]], "relaxed_in": "r²SCAN", "starting_structure": "a calculated one from the Alexandria database"}, "values": {"unscreened_plasma_energy_of_free_electrons_eV": 4.98, "least_unscreened_plasma_energy_over_polarisations_eV": 2.87, "polarisation_of_plasmon_and_onset": "across c", "lowest_plasmon_eV": 18.66, "interband_onset_eV": null, "reflectance_percent": {"450 nm": 42, "550 nm": 47, "633 nm": 53, "650 nm": 54}, "permittivity_at_633_nm": {"ε1": -1.8, "ε2": 17}, "dip_in_reflectance": {"wavelength_nm": 490, "reflectance_percent": 39}, "interband_ε2": {"0.5 eV": 33, "0.75 eV": 23, "1 eV": 21, "1.25 eV": 21, "1.5 eV": 21, "2 eV": 16, "3 eV": 14, "5 eV": 12}, "plasmonic_quality_−ε1/ε2_at_633_nm": 0.11, "colour_CIELAB": {"L*": 74, "a*": 5, "b*": 6, "C*": 8}, "sunlight_absorbed_by_an_opaque_piece_percent": 45, "daylight_through_a_10_nm_film_percent": 32, "width_of_hyperbolic_range_eV": 0.16, "absorption_of_a_small_sphere_in_water_um2_per_um3": {"400 to 700 nm": 16, "700 to 1350 nm": 6.6}, "mean_interband_ε2_from_800_to_2500_nm": 22}, "ground_state": {"method": "r²SCAN", "program": "dft", "energy_above_hull_meV_per_atom": 0, "magnetic_order": "antiferromagnetic"}, "notes_on_the_results": {"notes": ["The free electrons' plasma energy is 4.98 eV (5.7 across c and 2.9 along c). The plasmon is given for light polarised across c, where the crystal conducts best. That polarisation's ε₁ first rises through zero at 1.47 eV, but with an ε₂ of 15 that is too damped to count as a plasmon. The lowest zero that is sharp, or has little loss, is the plasmon at 18.66 eV.", "Up to 8 eV, the mean ε₂ of the transitions between bands has local peaks of 42 at 0.4 eV and 15 at 3.1 eV. For light polarised across c, the ε₂ of the transitions between bands is already over 1 at 0.3 eV, the lowest energy that is looked at, so no onset is given. A clear window, in which it stays under 1 just above the plasmon, is looked for only where the plasmon lies under 5 eV.", "At 633 nm, depending on the polarisation, it reflects 51% across c and 57% along c, a contrast of 7 points by the unrounded values.", "Between 0.5 and 5 eV, a small sphere of it in water absorbs with its most prominent peak at 2.40 eV, where its cross-section for each volume is 19 μm² per μm³ and ε is 1.4 + 11i. By 5 eV that cross-section has risen further, to 44. The sphere's plasmon needs ε₁ near −3.5 and a small ε₂.", "From 0.55 eV to 0.71 eV the crystal is hyperbolic: ε₁ is negative for one polarisation and positive for another, and in both larger in size than ε₂. The loss matters least at 0.60 eV, where ε is −85 + 38i across c and 31 + 19i along c. Its lower end is set by the positive ε₁, and just beyond it ε is 18 + 18i along c. Its upper end is set by the positive ε₁, and just beyond it ε is 39 + 40i along c."]}, "run_times": {"this_property": ["r²SCAN single point with independent-particle optics (8 atoms, 864 k-points, 85 bands, k·p interpolation between the k-points, spin-polarised): 1.9 min on 4 vCPUs (AMD EPYC)."]}}